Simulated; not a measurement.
{"formula": "SrPdO2", "space_group": "Cmcm", "property": "Bader charges", "method": {"name": "r²SCAN, with Bader's analysis of the density", "program": "our DFT code", "known_error": "In our tests on over 100 crystals, our DFT code's and VASP's mean charges of an element differed by 0.01 e in the median, and by about 0.3 e at most, in perchlorates, where our DFT code's match a calculation with all the electrons."}, "notes": ["A Bader charge is not an oxidation state: in a salt it's usually smaller, and in an alloy it also counts how the atoms share the space.", "Our own script averages the atoms' charges, and gives any maximum of the density on a bond between two like atoms of a non-metal or metalloid to those atoms."], "caution": "The crystal's structure or ground state is in some doubt; see the notes after the results.", "values": {"mean_charges_e": {"Sr": 1.62, "Pd": 0.66, "O": -1.14}, "mean_basin_volumes_Å3": {"Sr": 17.6, "Pd": 17.7, "O": 14.0}}, "structure": {"cell": {"a": 5.69, "b": 8.402, "c": 5.293}, "sites": [["Sr", "4c", 0, 0.3491, 0.25], ["Pd", "4a", 0, 0, 0], ["O", "8g", 0.2378, 0.0911, 0.25]], "relaxed_in": "r²SCAN", "starting_structure": "a calculated one from the Alexandria database"}, "ground_state": {"method": "r²SCAN", "program": "our DFT code", "energy_above_hull_meV_per_atom": 119, "magnetic_order": "none"}, "notes_on_the_results": {"notes": ["The remaining notes are on the crystal's structure and ground state.", "In our tests on compounds of Rh, Ir, Pd, Pt or Au with oxygen or a halogen, so narrow a gap in r²SCAN was typically 45 to 65% narrower than HSE06's, which may itself be too wide."]}, "run_times": {"this_property": ["Our DFT code, r²SCAN single point with Bader charges (8 atoms, 300 k-points): 8 s on 4 vCPUs (AMD EPYC)."]}}